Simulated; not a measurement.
{"formula": "Ca2As", "space_group": "I4/mmm", "property": "a calculation that gave no result", "of": {"calculation": "the Boltzmann equation for a metal", "settings": {"spin-orbit": false, "functional": "r2SCAN"}}, "method": {"name": "An attempt at harmonic phonons and their coupling to the electrons by linear response in r²SCAN, without spin–orbit coupling, and then at the Boltzmann equation", "program": "dft"}, "structure": {"cell": {"a": 4.529, "c": 15.754}, "sites": [["Ca", "4c", 0, 0.5, 0], ["Ca", "4e", 0, 0, 0.179], ["As", "4e", 0, 0, 0.3656]], "relaxed_in": "r²SCAN+rVV10", "starting_structure": "a calculated one from the Materials Project"}, "ground_state": {"method": "r²SCAN+rVV10", "program": "dft", "energy_above_hull_meV_per_atom": 47, "magnetic_order": "none"}, "notes_on_the_results": {"notes": ["No value is given. The calculation couldn't be completed. There were 2 runs, in which the phonons' mesh, the k-points and the Fermi surface's mesh stood for supercells of the following widths. At 12, 37 and 100 Å, the run couldn't be completed. At 16, 32 and 95 Å, the same happened. For the linear response, the crystal was first relaxed again in r²SCAN, where its volume is 1.4% larger. The second relaxation and the linear response have no dispersion forces."]}, "run_times": {"this_calculation": ["r²SCAN single point, 3 runs (6 atoms): from 4 s (75 k-points) to 17 s (243 k-points) on 4 vCPUs, summing to 35 s.", "r²SCAN relaxation (6 atoms, 147 k-points, 6 steps): 13 s on 4 vCPUs (Intel Xeon).", "r²SCAN DFPT electron–phonon coupling with its ground state, Boltzmann resistivity and Eliashberg equations, stopped by an error (6 atoms, 243 k-points, 9-point q-mesh): 40 min on 16 vCPUs (Intel Xeon).", "r²SCAN DFPT electron–phonon coupling with its ground state, Boltzmann resistivity and Eliashberg equations, stopped by an error (6 atoms, 200 k-points, 25-point q-mesh): 36 min on 60 vCPUs (Intel Xeon).", "Together these used 47 vCPU-hours."]}}